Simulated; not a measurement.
{"formula": "ScVCl6", "space_group": "C2/c", "property": "one free layer's structure and bands, and the energy to peel it off the crystal", "method": {"name": "r²SCAN+U+rVV10 (U = 1 eV on V), with HSE06 for the gap that is marked so", "program": "dft", "known_error": "Layers with moments or a Hubbard U are all but untested against measurement, and in our tests of r²SCAN+rVV10 on others its exfoliation energies lay within the wide scatter of measurements for three crystals and 35% under the one measurement for a fourth, the gaps of 11 monolayers were on average a fifth narrower than tunnelling spectra give on a substrate (which itself narrows them), and the ionisation energies of three dichalcogenides were within 0.15 eV of the usual values on a substrate, so that with the narrow gaps their affinities came out 0.4 to 0.6 eV too large, while wide-gap BN's ionisation energy was 1.5 eV too small. Those tests were all without HSE06."}, "notes": ["Here k is in the reciprocal vectors of the layer's cell.", "The layer's gap and levels depend on the Hubbard U, and on the program: in our tests on three such layers, two programs' gaps differed by 0.03 to 0.5 eV.", "The layer's values leave out spin–orbit coupling.", "The free layer keeps the order of spins that it has within the crystal, though the crystal as a whole is antiferromagnetic, and no other was tried.", "The shortest contact between the crystal's layers is Cl–Cl.", "The layer was relaxed with about 14 Å of vacuum between its images, keeping its symmetry, and wasn't tested for distortions or unstable vibrations. Its cell is converged to about 0.3% by its stress, with any steps made between relaxations in fixed cells.", "The space group and the ground state are the bulk crystal's, as are the sizes of the errors in the later notes, though their warnings about the method hold for the layer too.", "The remaining notes are on the crystal's structure and ground state.", "In our tests on five chlorides and bromides, the gap in r²SCAN with a U was up to 1.5 eV too narrow.", "r²SCAN+U+rVV10 can choose the wrong magnetic order, or give one to a crystal that really has none.", "With a U, an order of the d orbitals can distort a crystal far more than it really does."], "caution": "Some of these results are doubtful; see the notes after them.", "values": {"exfoliation_energy_meV_per_Å2": 11.4, "exfoliation_energy_meV_per_atom": 48, "exfoliation_energy_from_a_better_stacking_meV_per_Å2": 11.8, "layer_band_gap_eV": 1.53, "layer_gap_is_direct": null, "layer_least_direct_gap_within_one_spin_eV": 1.58, "layer_least_direct_gap_at": "k = (0, 0.5)", "layer_band_gap_hse06_eV": 2.96, "layer_ionisation_energy_eV": 7.42, "layer_electron_affinity_eV": 5.89, "layer_magnetic_order": "ferromagnetic", "layer_net_moment_μB_per_formula_unit": 2.0, "layer_thickness_between_outermost_nuclei_Å": 2.82, "layer_strain_when_freed_percent": {"least": 0.2, "greatest": 0.4}, "layer_spacing_in_the_crystal_Å": 5.86, "shortest_contact_between_layers_Å": 3.64}, "structure": {"free_layer": {"layer_group_in_its_standard_setting": "c211", "cell": {"a": 6.21, "b": 6.214, "gamma": 119.98}, "columns": ["element", "x", "y", "height_Å", "moment_within_its_sphere_μB"], "atoms": [["Sc", 0.6712, 0.3424, 0.0, 0.01], ["V", 0.0044, 0.0088, 0.0, 1.75], ["Cl", 0.9817, 0.6858, -1.408, -0.01], ["Cl", 0.3248, 0.3122, -1.388, -0.01], ["Cl", 0.697, 0.0237, -1.383, 0.0], ["Cl", 0.3266, 0.0237, 1.383, 0.0], ["Cl", 0.9874, 0.3122, 1.388, -0.01], ["Cl", 0.7041, 0.6858, 1.408, -0.01]], "relaxed_in": "r²SCAN+U+rVV10 (U = 1 eV on V)"}, "bulk_crystal": {"cell": {"a": 6.188, "b": 10.748, "c": 11.714, "beta": 90.51}, "sites": [["Sc", "4e", 0, 0.1673, 0.25], ["V", "4e", 0, 0.4999, 0.25], ["Cl", "8f", 0.144, 0.3385, 0.3699], ["Cl", "8f", 0.1698, 0.3468, 0.8682], ["Cl", "8f", 0.1859, 0.0063, 0.3675]], "relaxed_in": "r²SCAN+U+rVV10 (U = 1 eV on V)", "starting_structure": "a calculated one, made by putting other elements into a structure from the Materials Project or the Crystallography Open Database and relaxing it with the learned potential PET-OMat"}}, "ground_state": {"method": "r²SCAN+U+rVV10", "program": "dft", "energy_above_hull_meV_per_atom": 8, "magnetic_order": "antiferromagnetic", "kind_of_order_is_decided_in_this_method": false}, "notes_on_the_results": {"notes": ["By an estimate from runs of rigid layers, the crystal would gain 0.4 meV/Å² by sliding its layers to another stacking.", "The layer's gap comes out indirect, with its valence top at k = (0.5, 0) and its conduction bottom at k = (0, 0.5), but by under 0.1 eV, too little for the method to settle.", "In HSE06, by the DFT code, at the same positions and without spin–orbit coupling, the layer's gap is 2.96 eV. The crystal's gap in HSE06 is 2.91 eV.", "Its electrons with a Hubbard U keep the orbitals that they fill in the crystal.", "The remaining notes are on the crystal's structure and ground state.", "The crystal's relaxation began in space group P-31c with 16 atoms in the primitive cell, and didn't keep that symmetry.", "The magnetic order is undecided, since the lowest states are too close to rank with confidence.", "The gap depends on the order: in r²SCAN+U+rVV10 and on the same k-points, another state, with a net moment of 2.0 μB per formula unit, has a gap that is 0.07 eV narrower."]}, "run_times": {"this_property": ["r²SCAN+U+rVV10 single point, 7 runs (16 atoms, 48 k-points, spin-polarised): 10 to 31 s each on 16 vCPUs, summing to 2.3 min.", "r²SCAN+U+rVV10 single point, 2 runs (8 atoms, 16 k-points, spin-polarised, cell with vacuum): 22 s each on 4 vCPUs (AMD EPYC).", "r²SCAN+U+rVV10 relaxation in a fixed cell, 4 runs (8 atoms, 16 k-points, spin-polarised, cell with vacuum): from 9 s to 50 s (both of those: 4 steps) on 16 vCPUs, summing to 96 s.", "r²SCAN+U+rVV10 single point with band energies, 2 runs (8 atoms, 16 k-points, spin-polarised, cell with vacuum): 28 s (bands at 36 k-points) and 29 s (bands at 34 k-points) on 16 vCPUs (Intel Xeon).", "HSE06 single point with band energies, 2 runs (spin-polarised): 35 s (8 atoms, 12 k-points, bands at 2 k-points, cell with vacuum) and 73 s (16 atoms, 24 k-points, bands at 1 k-point) on 16 vCPUs.", "Together these used 1.8 vCPU-hours."]}}